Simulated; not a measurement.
{"formula": "CaRuP", "space_group": "P4/nmm", "property": "relaxed structure and formation energy", "method": {"name": "r²SCAN", "program": "dft", "known_error": "On compounds other than oxides and halides in our tests, it missed measured formation enthalpies by 0.06 eV per atom and volumes by 1.6% on average. Its competing phases and elements may have used any of our builds. Put on one zero, their energies agreed within 0.13 meV per atom in nine of ten, but about one magnetic run in fifty ended in another state."}, "notes": ["A learned potential took the relaxation's first steps, and DFT finished it. No distortion of lower symmetry was looked for, except any that an order of spins or orbitals brings, so the crystal may be unstable against one.", "The hull is built from a list of measured and predicted phases of these elements, in the same method. Most of those were relaxed by a learned potential and then loosely by DFT, which in a few left the potential's cell as it was.", "In our tests the cohesive energies of 22 transition metals missed by 0.4 eV per atom on average, and a compound carries its elements' errors in proportion.", "The states at the Fermi level are averaged over about 0.1 eV.", "The formation energy is relative to fcc Ca, hcp Ru and black P (measured enthalpies usually start from red P or else from white P, which lies higher).", "Our list of phases has no other structure of this formula, so none was compared."], "structure": {"origin_choice": 2, "cell": {"a": 4.069, "c": 6.69}, "sites": [["Ca", "2c", 0.25, 0.25, 0.3334], ["Ru", "2a", 0.75, 0.25, 0], ["P", "2c", 0.25, 0.25, 0.8175]], "relaxed_in": "r²SCAN", "before_relaxation": {"source": "a calculated one from the Alexandria database", "space_group": "P4/nmm", "origin_choice": 2, "cell": {"a": 4.067, "c": 6.963}, "sites": [["Ca", "2c", 0.25, 0.25, 0.3306], ["Ru", "2a", 0.75, 0.25, 0], ["P", "2c", 0.25, 0.25, 0.8226]]}}, "values": {"formation_energy_eV_per_atom": -0.92, "energy_above_hull_meV_per_atom": 65, "cohesive_energy_eV_per_atom": 4.84, "band_gap_eV": 0.0, "states_at_fermi_level_per_eV_per_atom": 0.68, "unenhanced_sommerfeld_coefficient_mJ_per_K2_per_mol_of_atoms": 1.61, "density_g_per_cm3": 5.16, "volume_Å3_per_atom": 18.46, "magnetic_order": "none", "dimensions_of_bonding": 3, "is_polar": false, "nearest_neighbours_Å": {"Ru–P": 2.37, "Ca–Ru": 3.02}, "neighbours": {"Ca": "4 Ru at 3.02 Å, 6 P (4 at 3.05, 1 at 3.24 and 1 at 3.45 Å) and 4 Ca at 3.64 Å", "Ru": "4 P at 2.37 Å, 4 Ru at 2.88 Å and 4 Ca at 3.02 Å [RuP₄ tetrahedron, angles 105 to 118°]", "P": "4 Ru at 2.37 Å and 5 Ca (4 at 3.05 and 1 at 3.24 Å)"}, "lowest_mixture_of_other_formulas": [{"formula": "Ca3P2", "space_group": "C2/m", "share_of_atoms": 0.417, "formation_energy_eV_per_atom": -1.334, "structure_is_from": "OQMD"}, {"formula": "CaRu2P2", "space_group": "I4/mmm", "share_of_atoms": 0.417, "formation_energy_eV_per_atom": -1.028, "structure_is_from": "the Materials Project"}, {"formula": "Ru", "share_of_atoms": 0.167}], "energy_above_that_mixture_meV_per_atom": 65}, "notes_on_the_results": {"notes": ["Through its 6 P, Ca shares faces with 4 Ru, edges with 12 Ca, and corners with 6 Ca (Ca–P–Ca 141 to 180°) and 12 Ru. Through its 4 P, Ru shares faces with 4 Ca, edges with 4 Ru, and corners with 12 Ca and 4 Ru (Ru–P–Ru 118°).", "The relaxed crystal is itself among the listed phases, one from Alexandria.", "No lower state came from starting with parallel or opposed spins."]}, "run_times": {"relaxation_and_ground_state": ["The learned potential PET-MAD, first guess at the structure, which DFT may not use (6 atoms): 12 s on 4 vCPUs (AMD EPYC).", "r²SCAN single point, 11 runs: from 5 s (6 atoms, 294 k-points, light settings) to 15 s (12 atoms, 144 k-points, spin-polarised, light settings) on 4 vCPUs, summing to 1.7 min.", "r²SCAN single point (12 atoms, 144 k-points, spin-polarised, light settings): 8 s on 16 vCPUs (AMD EPYC).", "r²SCAN relaxation (6 atoms, 384 k-points, 7 steps): 13 s on 4 vCPUs (Intel Xeon).", "r²SCAN single point with band energies (6 atoms, 384 k-points, bands at 193 k-points): 9 s on 4 vCPUs (Intel Xeon).", "Together these used 11 vCPU-minutes."]}}